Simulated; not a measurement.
{"formula": "La5InAl2", "space_group": "I4/mcm", "property": "Bader charges", "method": {"name": "r²SCAN, with Bader's analysis of the density", "program": "our DFT code", "known_error": "In our tests on over 100 crystals, our DFT code's and VASP's mean charges of an element differed by 0.01 e in the median, and by about 0.3 e at most, in perchlorates, where our DFT code's match a calculation with all the electrons."}, "notes": ["Sites are numbered by element in the order of the structure's list, and are given only where an element's atoms differ by 0.05 e or more.", "A Bader charge is not an oxidation state: in a salt it's usually smaller, and in an alloy it also counts how the atoms share the space.", "Our own script averages the atoms' charges, and gives any maximum of the density on a bond between two like atoms of a non-metal or metalloid to those atoms.", "Electrons between the atoms, as in an electride, count as an atom's unless the density has a maximum there.", "The remaining notes are on the crystal's structure and ground state.", "r²SCAN can give a metal moments that are too large, or that the real one lacks, and can choose the wrong order."], "values": {"mean_charges_e": {"La": 0.98, "In": -1.91, "Al": -1.49}, "charges_of_unlike_sites_e": {"La1": 1.07, "La2": 0.96}, "mean_basin_volumes_Å3": {"La": 29.5, "In": 42.1, "Al": 33.9}}, "structure": {"cell": {"a": 8.492, "c": 14.263}, "sites": [["La", "4c", 0, 0, 0], ["La", "16l", 0.1738, 0.6738, 0.149], ["In", "4a", 0, 0, 0.25], ["Al", "8h", 0.3858, 0.8858, 0]], "relaxed_in": "r²SCAN", "starting_structure": "a calculated one from the Alexandria database"}, "ground_state": {"method": "r²SCAN", "program": "our DFT code", "energy_above_hull_meV_per_atom": 25, "magnetic_order": "ferromagnetic"}, "run_times": {"this_property": ["Our DFT code, r²SCAN single point with Bader charges, 2 runs (16 atoms, 200 k-points, spin-polarised): 50 to 93 s each on 16 vCPUs (AMD EPYC)."]}}